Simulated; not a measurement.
{"formula": "ZnIn2Te4", "space_group": "I-4", "property": "relaxed structure and ground state", "method": {"name": "LDA", "program": "dft", "in_general": "The crystal is relaxed with density functional theory in a plane-wave PAW code, using LDA, the local density approximation, with spin. DFT starts from a learned potential's guess (PET-MAD or PET-OMat) where that lies near the starting structure, and from the starting structure too where the guess goes far. A few collinear magnetic orders are tried wherever a moment survives, and the relaxation keeps the starting symmetry unless such an order lowers it. All this is at 0 K, for perfectly ordered crystals, without zero-point energy, spin–orbit coupling, a Hubbard U or long-range dispersion forces.", "caveats": ["Spin–orbit coupling, which is left out, may narrow this gap. In our tests on 257 tellurides, pooled over methods from PBE and r²SCAN to hybrids and G₀W₀, it took 0.2 eV off the gap in the median, and up to 0.6.", "Its PAW files were made for PBE, and in tests two programs' LDA formation energies typically differed by 0.01 eV per atom, and by 0.02 in oxides."]}, "values": {"volume_Å3_per_atom": 31.57, "density_g_per_cm3": 6.05, "formation_energy_eV_per_atom": -0.315, "band_gap_eV": 0.84, "least_direct_gap_eV": 0.84, "magnetic_order": "none"}, "structure": {"cell": {"a": 6.03, "c": 12.155}, "sites": [["Zn", "2a", 0, 0, 0], ["In", "2b", 0, 0, 0.5], ["In", "2c", 0, 0.5, 0.25], ["Te", "8g", 0.2062, 0.2697, 0.8658]], "relaxed_in": "LDA", "starting_structure": "a calculated one from the Materials Project", "before_relaxation": {"space_group": "I-4", "cell": {"a": 6.209, "c": 12.495}, "sites": [["Zn", "2a", 0, 0, 0], ["In", "2b", 0, 0, 0.5], ["In", "2c", 0, 0.5, 0.25], ["Te", "8g", 0.2169, 0.2617, 0.8691]]}}, "notes_on_the_results": {"notes": ["Relaxed ZnIn₂Te₄: space group I-4, 7 atoms in the primitive cell, 31.57 Å³ per atom, 6.05 g/cm³", "Neighbours: Zn has 4 Te at 2.62 Å [ZnTe₄ tetrahedron, angles 103 to 113°]. In1 has 4 Te at 2.78 Å [InTe₄ tetrahedron]. In2 has 4 Te at 2.79 Å [InTe₄ tetrahedron, angles 105 to 119°]. Te has 1 Zn at 2.62 Å and 2 In at 2.78 and 2.79 Å.", "Formation energy: −0.315 eV per atom, from hcp Zn (space group P6_3/mmc), tetragonal In (space group I4/mmm) and trigonal Te (space group P3_121).", "Magnetism: no moments survive from a start with parallel spins.", "Band gap (LDA): 0.84 eV, direct, at Γ. Spin–orbit coupling, which is left out, may narrow this gap. In our tests on 257 tellurides, pooled over methods from PBE and r²SCAN to hybrids and G₀W₀, it took 0.2 eV off the gap in the median, and up to 0.6."]}, "run_times": {"this_calculation": ["LDA single point, 3 runs (7 atoms): from 5 s (36 k-points, spin-polarised) to 7 s (200 k-points) on 4 vCPUs (AMD EPYC), summing to 19 s.", "LDA relaxation (7 atoms, 75 k-points, 6 steps): 8 s on 4 vCPUs (AMD EPYC).", "LDA single point with band energies, 2 runs (7 atoms, 5×5×5 k-mesh): 6 s (bands at 3 k-points) and 13 s (bands at 97 k-points) on 4 vCPUs (AMD EPYC).", "Together these used 3.1 vCPU-minutes."]}}